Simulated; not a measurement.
{"formula": "ZrPt2Cu2", "space_group": "C2/m", "property": "electric field gradients and quadrupole couplings", "method": {"name": "r²SCAN", "program": "dft", "known_error": "These runs use's own PAW data, which differ from the ground state's."}, "notes": ["The gradients are for atoms at rest. Vzz is the tensor's principal value of largest size. A coupling is the size of eQVzz/h, for the isotope's tabulated quadrupole moment Q (Stone, IAEA, INDC(NDS)-0833, 2021).", "Spin–orbit coupling is left out, which can move the gradients at and beside Pt. In our tests it moved some heavy elements' by next to nothing, and Bi's in Bi₂Se₃ by over half.", "We haven't compared a gradient at Pt with measurement, so the known error doesn't cover it."], "caution": "Some of these results are doubtful; see the notes after them.", "structure": {"cell": {"a": 8.638, "b": 3.953, "c": 6.071, "beta": 133.77}, "sites": [["Zr", "2a", 0, 0, 0], ["Pt", "4i", 0.2057, 0, 0.6214], ["Cu", "4i", 0.4087, 0, 0.2222]], "relaxed_in": "r²SCAN", "starting_structure": "a calculated one from the Alexandria database"}, "values": {"sites": {"Zr": {"Vzz_1e21_V_per_m2": 8.5, "asymmetry": 0.06, "isotope": "91Zr", "quadrupole_coupling_size_MHz": 36.2, "highest_NQR_line_MHz": 10.8}, "Pt": {"Vzz_1e21_V_per_m2": -10.3, "asymmetry": 0.42, "Vzz_axis": "at 48° to its shortest bond (to Cu)"}, "Cu": {"Vzz_1e21_V_per_m2": 0.83, "asymmetry": 0.8, "isotope": "63Cu", "quadrupole_coupling_size_MHz": 4.44, "highest_NQR_line_MHz": 2.44}}}, "ground_state": {"method": "r²SCAN", "program": "dft", "energy_above_hull_meV_per_atom": 102, "magnetic_order": "none"}, "notes_on_the_results": {"notes": ["By Löwdin's projections in the DFT code, Pt's d orbitals hold 9.05 electrons, and dxy + dx²−y² − (dxz + dyz)/2 − dz² is −0.01, with z along the axis of Vzz. These counts move charge from anions to cations, so they compare only between sites with like neighbours, and to about 0.03 electron. A positive imbalance makes Vzz more positive, but uneven p orbitals, which aren't counted, often outweigh it.", "The gradient at Pt is what is left of large parts that cancel.", "At Zr and Cu, a coarser mesh of k-points may change the gradient by up to a quarter, or by 0.04 × 10²¹ V/m² where it is small."]}, "run_times": {"this_property": ["r²SCAN single point with electric field gradients (5 atoms, 5,625 k-points): 48 s on 16 vCPUs (Intel Xeon).", "r²SCAN single point with electric field gradients on a coarser k-mesh as a check (5 atoms, 2,592 k-points): 83 s on 4 vCPUs (Intel Xeon).", "r²SCAN single point (5 atoms, 1,215 k-points): 21 s on 4 vCPUs (AMD EPYC).", "Together these used 20 vCPU-minutes."]}}